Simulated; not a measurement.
{"formula": "Na2PtH4", "space_group": "I4/mmm", "property": "effective masses", "method": {"name": "r²SCAN without spin–orbit coupling or phonons, as the bare bands' conductivity masses, averaged over each edge's carriers at 300 K", "program": "The DFT code and BoltzTraP2 26.3.1", "known_error": "We have no test on bands as narrow as its holes', whose masses depend strongly on the functional, and whose real carriers often hop as small polarons, while in our tests the electrons' masses of 12 semiconductors were 8% off HSE06's."}, "notes": ["A carrier's mass is the harmonic mean over directions.", "The distance to the next band is the least at one k-point, among the states within 0.1 eV of the edge.", "Spin–orbit coupling on its heavy atoms can change the masses markedly.", "Coordinates of k are in the reciprocal axes of the conventional cell.", "The remaining notes are on the crystal's structure and ground state.", "The gap in r²SCAN is typically 20 to 30% too narrow, by our tests.", "With spin–orbit coupling a gap in r²SCAN is usually too narrow, so it needn't be nearer the real one than the gap without."], "structure": {"cell": {"a": 5.209, "c": 6.627}, "sites": [["Na", "4d", 0, 0.5, 0.25], ["Pt", "2a", 0, 0, 0], ["H", "8h", 0.2231, 0.2231, 0]], "relaxed_in": "r²SCAN", "starting_structure": "a measured one, of the deuterated compound, from the Crystallography Open Database"}, "values": {"electron_mass_mₑ": 0.57, "electron_masses_by_direction_mₑ": {"in the ab plane": 0.67, "along c": 0.43}, "electron_density_of_states_mass_mₑ": 0.58, "effective_density_of_conduction_states_at_300_K_per_cm3": 1.1e+19, "conduction_bottom_at": "zone-boundary point k = (0, 0, 1)", "distance_to_the_next_conduction_band_eV": 2.41, "hole_mass_mₑ": 3.2, "hole_masses_by_direction_mₑ": {"in the ab plane": 9.3, "along c": 1.4}, "hole_density_of_states_mass_mₑ": 9.4, "effective_density_of_valence_states_at_300_K_per_cm3": 7.3e+20, "valence_top_at": "near k = (0.17, 0.17, 1)", "distance_to_the_next_valence_band_eV": 0.42}, "ground_state": {"method": "r²SCAN", "program": "dft", "energy_above_hull_meV_per_atom": 0, "magnetic_order": "none"}, "run_times": {"this_property": ["r²SCAN single point with band energies, 6 runs (7 atoms, 5×5×5 k-mesh): from 6 s (bands at 20 k-points) to 11 s (bands at 320 k-points) on 4 vCPUs (AMD EPYC), summing to 47 s.", "BoltzTraP2, band interpolation and Boltzmann transport (7 atoms, 3 bands, 430 irreducible k-points): 19 s on 4 vCPUs (Intel Xeon).", "Together these used 4.4 vCPU-minutes."]}}